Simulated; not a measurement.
{"formula": "SrThBr6", "space_group": "Pmma", "property": "effective masses", "method": {"name": "r²SCAN+rVV10 without spin–orbit coupling or phonons, as the bare bands' conductivity masses, averaged over each edge's carriers at 300 K", "program": "The DFT code and BoltzTraP2 26.3.1"}, "notes": ["The layers lie in the ab plane.", "A carrier's mass is the harmonic mean over directions.", "The distance to the next band is the least at one k-point, among the states within 0.1 eV of the edge.", "A density-of-states mass gives the effective density of states at 300 K, and can lie under the conductivity mass where a band isn't parabolic.", "In reality an actinide's 5f bands are much changed by spin–orbit coupling and by correlation, which are left out, so the figures for any edge that is made of them are only a rough guide.", "Coordinates of k are in the reciprocal axes of the conventional cell.", "The remaining notes are on the crystal's structure and ground state.", "The gap of a halide in r²SCAN+rVV10 is typically 25 to 35% too narrow, by our tests.", "With spin–orbit coupling a gap in r²SCAN+rVV10 is usually too narrow, so it needn't be nearer the real one than the gap without."], "caution": "Some of these results are doubtful; see the notes after them.", "structure": {"cell": {"a": 9.215, "b": 4.387, "c": 11.785}, "sites": [["Sr", "2e", 0.25, 0, 0.2379], ["Th", "2f", 0.25, 0.5, 0.7657], ["Br", "2e", 0.25, 0, 0.592], ["Br", "2f", 0.25, 0.5, 0.0487], ["Br", "4i", 0.0672, 0, 0.8638], ["Br", "4j", 0.0491, 0.5, 0.3483]], "relaxed_in": "r²SCAN+rVV10", "starting_structure": "a calculated one from the Materials Project"}, "values": {"electron_mass_mₑ": 13, "electron_masses_by_direction_mₑ": {"along a": 11, "along c": 12, "along b": 17}, "electron_mass_within_layers_mₑ": 13, "electron_density_of_states_mass_mₑ": 7.8, "effective_density_of_conduction_states_at_300_K_per_cm3": 5.4e+20, "conduction_bottom_at": "zone-boundary point k = (0, 0.5, 0)", "distance_to_the_next_conduction_band_eV": 0.0, "hole_mass_mₑ": 2.6, "hole_masses_by_direction_mₑ": {"along a": 1.6, "along b": 2.4, "along c": 10}, "hole_mass_within_layers_mₑ": 1.9, "hole_density_of_states_mass_mₑ": 2.9, "effective_density_of_valence_states_at_300_K_per_cm3": 1.2e+20, "valence_top_at": "Γ", "distance_to_the_next_valence_band_eV": 0.0}, "ground_state": {"method": "r²SCAN+rVV10", "program": "dft", "energy_above_hull_meV_per_atom": 32, "magnetic_order": "none"}, "notes_on_the_results": {"notes": ["HSE06 puts the conduction bottom at Γ, so the electrons' masses may differ from these."], "on_the_method": {"known_error": "We have no test on bands as narrow as its electrons', whose masses depend strongly on the functional, and whose real carriers often hop as small polarons."}}, "run_times": {"this_property": ["r²SCAN+rVV10 single point with band energies, 6 runs (16 atoms, 24 k-points): from 8 s (bands at 30 k-points) to 44 s (bands at 159 k-points) on 16 vCPUs (AMD EPYC), summing to 2.2 min.", "BoltzTraP2, band interpolation and Boltzmann transport (16 atoms, 18 bands, 298 irreducible k-points): 13 s on 4 vCPUs (Intel Xeon).", "Together these used 37 vCPU-minutes."]}}